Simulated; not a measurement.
{"formula": "TlPTeO5", "space_group": "P-1", "property": "refractive index and optical absorption", "method": {"name": "r²SCAN by independent particles, moved to HSE06's gap, without excitons, local fields, phonons or spin–orbit coupling", "program": "dft", "known_error": "In our tests on 54 crystals with direct gaps over 1.2 eV, it missed the refractive index measured below the gap by 3% on average, while Abbe numbers were about a quarter too high, and absorption near the edge was often only half the measured."}, "notes": ["If p, d or f levels of Tl and Te form a band edge, spin–orbit coupling mixes them, which can brighten a weak or forbidden transition, though not one that parity forbids, and can shrink the spread between polarisations.", "Coordinates of k are in the reciprocal axes of the conventional cell.", "The remaining notes are on the crystal's structure and ground state.", "The gap in r²SCAN is typically 20 to 30% too narrow, by our tests."], "caution": "Some of these results are doubtful; see the notes after them.", "values": {"refractive_index_at_long_wavelengths": 1.89, "electronic_permittivity": 3.59, "refractive_index_at_589_nm": 1.94, "refractive_index_at_589_nm_by_polarisation": {"at 19° from c": 1.85, "at 19° from a": 1.96, "at 46° from b": 2.0}, "birefringence_at_long_wavelengths": 0.125, "birefringence_at_589_nm": 0.143, "abbe_number": 29, "onset_of_direct_absorption_at_1_per_μm_eV": 4.85, "onset_above_band_gap_eV": 0.2, "onset_of_direct_absorption_at_10_per_μm_eV": 5.19, "direct_absorption_at_589_nm_per_μm": 0, "efficiency_of_an_ideal_solar_cell_0.5_μm_thick_by_direct_absorption_percent": 0.0}, "structure": {"cell": {"a": 6.541, "b": 6.898, "c": 7.413, "alpha": 115.97, "beta": 101.5, "gamma": 106.4}, "sites": [["Tl", "2i", 0.1489, 0.3199, 0.332], ["P", "2i", 0.1453, 0.3304, 0.8179], ["Te", "2i", 0.433, 0.8506, 0.245], ["O", "2i", 0.0912, 0.8155, 0.1949], ["O", "2i", 0.1424, 0.4873, 0.7274], ["O", "2i", 0.2366, 0.1434, 0.7039], ["O", "2i", 0.3037, 0.4838, 0.0655], ["O", "2i", 0.4343, 0.8003, 0.4775]], "relaxed_in": "r²SCAN", "starting_structure": "a guess, made by putting other elements into another crystal's structure, and relaxing or resizing it with learned potentials"}, "ground_state": {"method": "r²SCAN", "program": "dft", "energy_above_hull_meV_per_atom": 0, "magnetic_order": "none"}, "notes_on_the_results": {"notes": ["Every transition is moved up by 0.73 eV, which makes the least direct gap 4.84 eV, as in HSE06. The band gap in HSE06 is 4.65 eV, and without phonons nothing is absorbed between the two.", "The transition across r²SCAN's least direct gap, at a point near k = (0.22, −0.23, 0.51), is weak: its Kane energy 2|p|²/m is 0.51 eV, as a mean over polarisations. The first transition at that point whose mean Kane energy is 1 eV or more lies 1.18 eV higher.", "Some polarisation reaches 1 per μm at 4.84 eV, and at 5.15 eV all of them do, a spread of 0.30 eV. The first polarisation lies at 5° from a and the last at 8° from c, 82° apart.", "Up to 12 eV, the mean ε₂, smoothed by 0.1 eV, has peaks of 4.6 at 7.6 eV and 4.8 at 8.4 eV.", "Spin–orbit coupling, which is left out, narrows the least direct gap by 0.07 eV, and may move the onsets by as much.", "The onsets share the error of HSE06's gap. In our tests on crystals other than halides to which it gave 4 to 6 eV, HSE06 missed 14 measured band gaps by 0.4 eV on average, nearly always too narrow, and 28 edges of absorption by as much, either way."]}, "run_times": {"this_property": ["HSE06 single point with band energies (16 atoms, 3×3×3 k-mesh, bands at 12 k-points): 25 s on 16 vCPUs (Intel Xeon).", "r²SCAN single point with independent-particle optics (16 atoms, 64 k-points, 119 bands, k·p interpolation between the k-points): 1.9 min on 4 vCPUs (Intel Xeon).", "r²SCAN single point with independent-particle optics (16 atoms, 64 k-points, 1 k-point for the optics, 31 empty bands): 49 s on 4 vCPUs (Intel Xeon).", "Together these used 18 vCPU-minutes."]}}